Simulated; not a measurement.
{"formula": "Rb3Pt2O4", "space_group": "Cmcm", "property": "electric field gradients and quadrupole couplings", "method": {"name": "r²SCAN", "program": "dft", "known_error": "In our tests on 74 crystals, none a known magnet or with a U, 83 quadrupole couplings lay typically 10% from the measured ones, but small ones can be far off, and in four salts with nearly degenerate d orbitals Fe's Mössbauer splittings were mostly 1.6 to 3 times too large."}, "notes": ["The gradients are for atoms at rest. Vzz is the tensor's principal value of largest size. A coupling is the size of eQVzz/h, for the isotope's tabulated quadrupole moment Q (Stone, IAEA, INDC(NDS)-0833, 2021). A site's number counts its element's sites in the structure's order.", "Spin–orbit coupling is left out, which can move the gradients at and beside Pt. In our tests it moved some heavy elements' by next to nothing, and Bi's in Bi₂Se₃ by over half.", "The gradients are those of the magnetic state, whose order, uneven filling of the orbitals or slight distortion can give a site a gradient or an asymmetry that the structure's symmetry forbids. Where it makes a site's atoms differ, the largest is given. An NQR line leaves out the hyperfine field of that order, which would split it.", "The remaining notes are on the crystal's structure and ground state.", "The ground state's two gaps alone don't show whether spin–orbit coupling has inverted the bands.", "With spin–orbit coupling a gap in r²SCAN is usually too narrow, unless the bands are inverted, so it needn't be nearer the real one than the gap without.", "r²SCAN can choose the wrong magnetic order, or give one to a crystal that really has none."], "caution": "Some of these results are doubtful; see the notes after them.", "values": {"sites": {"Rb1": {"Vzz_1e21_V_per_m2": -1.47, "asymmetry": 0.72, "Vzz_axis": "along a", "isotope": "87Rb", "quadrupole_coupling_size_MHz": 4.76, "highest_NQR_line_MHz": 2.58}, "Rb2": {"Vzz_1e21_V_per_m2": 5.27, "asymmetry": 0.77, "Vzz_axis": "at 45° to its shortest bond (to O)", "isotope": "87Rb", "quadrupole_coupling_size_MHz": 17.0, "highest_NQR_line_MHz": 9.3}, "Pt1": {"Vzz_1e21_V_per_m2": null}, "Pt2": {"Vzz_1e21_V_per_m2": null}, "O": {"Vzz_1e21_V_per_m2": -7.15, "asymmetry": 0.82, "isotope": "17O", "quadrupole_coupling_size_MHz": 4.43, "highest_NQR_line_MHz": 1.21}}}, "structure": {"cell": {"a": 6.24, "b": 9.782, "c": 11.692}, "sites": [["Rb", "4c", 0, 0.2827, 0.25], ["Rb", "8f", 0, 0.3516, 0.5707], ["Pt", "4a", 0, 0, 0], ["Pt", "4c", 0, 0.9245, 0.25], ["O", "16h", 0.2023, 0.0785, 0.6153]], "relaxed_in": "r²SCAN", "starting_structure": "a calculated one from the Open Quantum Materials Database"}, "ground_state": {"method": "r²SCAN", "program": "dft", "energy_above_hull_meV_per_atom": 0, "magnetic_order": "antiferromagnetic"}, "notes_on_the_results": {"notes": ["In 10²¹ V/m², Vzz comes out as +19.9 (asymmetry 0.20) at Pt1 and +15.4 (asymmetry 0.15) at Pt2. That isn't given as a value, since it's what is left of large parts that cancel, on which our codes have disagreed.", "Where the asymmetry is near 1, Vzz's sign and axis say little.", "The remaining notes are on the crystal's structure and ground state.", "In r²SCAN, a gap as narrow as this crystal's is often half the real one, or less."]}, "run_times": {"this_property": ["r²SCAN single point with electric field gradients (18 atoms, 120 k-points, spin-polarised): 15 s on 16 vCPUs (AMD EPYC)."]}}